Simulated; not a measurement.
{"formula": "Mg2CdO3", "space_group": "P-3m1", "property": "point defect", "of": {"defect": "Li on Mg's site"}, "method": {"name": "r²SCAN supercell at one k-point, searched from several starting structures in PBEsol, corrected for its size, and set against HSE06's band edges", "program": "VASP 6.6.1, with our DFT code for the band edges and the permittivity, and pydefect 0.10.1 for the correction", "known_error": "Twenty-four acceptors' levels were 0.26 eV from measured ones on average, and mostly too deep, and localised holes were up to 0.8 eV too deep; formation energies were 0.5 eV off for Schottky and Frenkel pairs, nearly all in halides, and a like calculation of neutral oxygen vacancies was 0.8 eV off."}, "notes": ["Charges from +1 to −1 were calculated, in a supercell of 72 atoms whose images lie 9.9 Å apart. There, at one mean-value k-point, away from Γ, VASP relaxed nine defect structures with PBEsol, and then, with r²SCAN, the best at each charge that the defect held. A relaxation stops, often at its first step in the second functional, once it is predicted to gain under 4 meV more in the first or 8 meV in the second, and that gain is counted. One that runs out of steps may have up to 50 meV left. The size correction (after Kumagai and Oba) uses a static permittivity of 12.3 to 13.3 by axis.", "The remaining notes are on the crystal's structure and ground state.", "The gap in r²SCAN is typically 20 to 30% too narrow, by our tests."], "caution": "Some of these results are doubtful; see the notes after them.", "structure": {"cell": {"a": 3.08, "c": 7.702}, "sites": [["Mg", "2d", "1/3", "2/3", 0.344], ["Cd", "1a", 0, 0, 0], ["O", "1b", 0, 0, 0.5], ["O", "2d", "1/3", "2/3", 0.8055]], "relaxed_in": "r²SCAN", "starting_structure": "a calculated one from the Open Quantum Materials Database"}, "values": {"host_band_gap_eV": 3.65, "stable_charges": [0, -1], "further_charges_may_be_stable": true, "transition_levels": [{"charges": "0/-1", "above_valence_band_eV": 1.02, "below_conduction_band_eV": 2.63, "kind": "hole localised at the defect"}], "formation_energy_with_fermi_level_at_valence_band_top_eV": {"+1": 2.08, "0": 1.3, "-1": 2.32}, "formation_energy_with_fermi_level_in_mid_gap_eV": 0.5, "growth_for_these_energies": {"favours_the_defect": "most", "chemical_potentials_from_elements_at_0_K_eV": {"Li": -2.43, "Mg": -4.85}, "in_equilibrium_with": ["the phases into which the crystal would decompose, in its place", "O₂ gas at 1000 K and 1 bar", "solid CdO from the Materials Project", "solid MgO from the Materials Project", "solid Li₂CdO₂ from OQMD"]}, "unpaired_electrons": {"0": 1, "-1": 0}, "capture_of_a_carrier": {"charge_before": 0, "captures": "electron", "zero_phonon_line_eV": 2.63, "relaxation_energy_eV": 1.01, "mean_phonon_energy_meV": 61, "huang_rhys_factor": 16.6, "classical_barrier_to_nonradiative_capture_eV": 0.65, "emission_peak_if_radiative_eV": 1.62, "emission_width_at_300_K_eV": 0.64}}, "ground_state": {"method": "r²SCAN", "program": "our DFT code", "energy_above_hull_meV_per_atom": 53, "magnetic_order": "none"}, "notes_on_the_results": {"notes": ["Aligned by the mean electrostatic potential, HSE06's valence-band top lies 0.80 eV below r²SCAN's, and its conduction-band bottom 0.13 eV above r²SCAN's, whose gap is 2.72 eV with the supercell's settings. Unless it is said below, a deep level stays put while those edges move, so its depth changes by that edge's shift.", "At the level (0/−1) the hole is localised on a single O (one with 1 Li and 5 Mg neighbours). Its energy is taken from the orbital that it empties, in the distorted cell with that orbital filled, since r²SCAN would spread it out, and moves with the valence-band top from r²SCAN to HSE06. It isn't known whether the defect can turn positive, since no starting structure put a second hole into the first one's distortion.", "At a charge of −1, it has 6 O at 2.15 to 2.24 Å, where Mg had 6 O at 2.12 to 2.15 Å. At a charge of 0 the defect has the localised hole. 67% of its orbital is on one O. The O's 5 bonds to Mg, of 2.08 to 2.12 Å, lengthen by between 0.06 and 0.13 Å, and its bond to Li, of 2.24 Å, lengthens by 0.16 Å.", "At a charge of +1 it or the atoms near it can rearrange, but the best such structure that was found misses being stable by 0.78 eV where it comes nearest: it has 5 O at 1.92 to 2.15 Å, where Mg had 6 O at 2.12 to 2.15 Å (of which 1 O is now 2.41 Å away), and lies 0.3 Å off the site, and 2 O atoms have moved 0.7 Å towards the defect's site.", "These energies put the crystal 53 meV per atom above its competing phases of other formulas, so it is taken as level with them, which narrows the chemical potentials' range or fixes them.", "At a charge of 0 the defect can capture an electron from the conduction-band bottom, which frees 2.63 eV. The atoms then move, by 1.4 amu^½ Å in mass-weighted distance, and give 1.01 eV to phonons, so the emission peaks at 1.62 eV. Of that relaxation, 0.37 eV is the correction for the cell's size, mostly for the ions' polarisation beyond it. The motion and its forces are only those within the cell. By the forces that set off that motion, the phonons' mean energy is 61 meV, and so the Huang–Rhys factor is 17. That makes the band 0.58 eV wide at half its height in the cold, and 0.64 eV at 300 K. The two states' parabolas cross 0.65 eV up, which is the classical barrier to capture without light. Any error in HSE06's gap passes into these energies. Stiff modes rule the phonons' mean energy, so the Huang–Rhys factor is a lower bound. In our tests in GaN, this method's emission peaks were 0.15 to 0.9 eV too low.", "By this method a hole also traps itself in the perfect crystal, by 0.39 eV, so no more than the rest of its depth binds it to the defect.", "O₂ is taken as no richer than at 1000 K and 1 bar, and all else is at 0 K. With the Fermi level less than 1.33 eV below the conduction-band bottom its energy is below zero, so it would form until it had pushed the Fermi level back. No growth is in equilibrium with so unstable a crystal. Its own atoms' chemical potentials are on average 0.05 eV higher than those that are used, and one element's may be many times that, which would shift the formation energies, but not the levels.", "Only the nearest neighbours are listed, so longer bonds may be left out. HSE06 often makes so wide a gap too narrow, by a few tenths of an eV or, in the widest, by over 2 eV, so levels may lie further from one edge or both than is given, and one just inside the true gap may be missed. The edges' error also passes into the formation energies of charged states, and of those with a shallow or localised carrier."]}, "run_times": {"this_property": ["Our DFT code, r²SCAN single point (6 atoms, 144 k-points): 4 s on 4 vCPUs (Intel Xeon 6975P-C).", "Our DFT code, HSE06 single point with band energies (6 atoms, 144 k-points, bands at 3 k-points): 22 s on 16 vCPUs (Intel Xeon).", "Our DFT code, r²SCAN single point with band energies (6 atoms, 400 k-points, bands at 4 k-points): 8 s on 4 vCPUs (Intel Xeon).", "Our DFT code, r²SCAN DFPT Γ-point phonons, permittivity and Born charges with their ground state (6 atoms, 243 k-points, further k-points of its own for the field's response): 14 s on 16 vCPUs (AMD EPYC).", "pydefect, finite-size charge corrections, 15 runs: 2 to 3 s each on 4 vCPUs (AMD EPYC), summing to 32 s.", "Its runs, timed or not, include those on the perfect crystal, and any on an element, but not those behind its hull of competing phases."]}}